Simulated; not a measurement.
{"film": "amorphous In–Ga oxide (In:Ga = 1:1)", "defect": "one added H", "method": "Plane-wave PAW DFT in VASP 6.6.1, with the potentials In_d, Ga_d_GW, Zn, O and H, at 450 eV, in a periodic amorphous cell of about 72 metal atoms, made self-consistent at the one k-point (¼, ¼, ¼). Each run begins with a rough one in PBEsol, which in a charged cell gives a BRMIX warning, as it starts from neutral atoms. Every run is a single point at a structure that r²SCAN relaxed in our DFT code, in a cell that a learned potential had quenched. A defect's structure is a minimum from a search about one site. It needn't be the lowest there, nor its charge the stable one. The cell has one defect for about 100 O, and a uniform background cancels any charge. Its O are matched to the perfect film's by the least movement, which also names any vacant site, and a distance from the defect is from the nearest of that site and its H. r²SCAN and LAK are meta-GGAs, and HSE06 is a screened hybrid. A quadrupole coupling, as NMR sees it, is C_Q = eQV_zz/h, where V_zz is the largest principal value in size of the electric field gradient at the nucleus, with the atoms at rest and no spin. η is that tensor's asymmetry, from 0 to 1, and near 1 the sign of C_Q means little. Q is 2.85783 for ²H, −25.58 for ¹⁷O, 772 for ¹¹⁵In, 107 for ⁷¹Ga and 122 for ⁶⁷Zn, in mb (Pyykkö, Mol. Phys. 116, 1328, 2018), the last good to 8%. The cores are frozen, so their polarisation is left out. The atoms described are any H, any hydroxyl's O, the nearest metal to any H on metal and, where electrons are trapped, the nearby metal or pair of metals whose spheres gain most s electrons in r²SCAN. Beside an H, those must also match the metals that hold the electrons in our DFT code. If that leaves no O or no metal, the most changed one is added, which is that within 4 Å whose 1s level the defect moves most, up or down. In, Ga and Zn count as bonded to O within 2.65, 2.35 and 2.5 Å, and to H within 2.45, 2.2 and 2.25, and H to O within 1.3.", "film's_making": "The film is modelled by 8 cubic, periodic and stoichiometric cells of 180 atoms, with no surface and no hydrogen of their own. A learned potential cooled each from a melt, at 10 K/ps from 1,900 to 700 K, at no pressure. r²SCAN relaxed the cells to zero pressure, though a cube keeps a shear stress of about 1 GPa, and aged them: it put a vacancy (neutral, and +2) or a proton at each O, or a hydride beside each metal atom, relaxed, undid that and relaxed again, and kept any form that was over 0.04 eV lower with no O–O or metal–metal bond. A wider search can still find lower ones. A sputtered or ALD film isn't made so, and its structure may differ.", "known_errors": "Against PySCF's r²SCAN with all electrons in 11 small molecules, the gradients at In, Ga and Zn were on average 10 to 12% too small with the usual potentials, and 2 to 4% with semicore ones, which free the next s and p shells. With either they were about 4% too small at O, and 3% too large at H. In four cells of amorphous InGaZnO₄, semicore potentials raised In's by 10%, Ga's by 9% and Zn's by 4%. No value here is corrected for that. In five defects' cells with the usual potentials, a cutoff of 600 eV or four k-points moved an element's in r²SCAN by under 1% on average. No larger cell was tried, and no second code has repeated a film.", "lab_check": "Against seven measured couplings of Zn, Ga and O in crystalline oxides and hydroxides, r²SCAN's median miss was 20%, which misses our bar of 15%, LAK's 20% and HSE06's 18%. r²SCAN's were 20 to 26% too small at three Ga, 43% at the one Zn, and up to 17% too large at three O. With semicore potentials, which we tried afterwards, its median miss was 18%. We found none at In or H, or in a film.", "series": "Quadrupole couplings: added H atoms in amorphous In–Ga oxide (In:Ga = 1:1)", "cell": {"name": "cell 5, site 135", "atoms_with_no_defect": "In36 Ga36 O108", "side_Å": 13.21, "film's_density_g/cm³": 6.02}, "charge": "+1", "hydrogen_is": "a hydroxyl", "atoms_within_4_Å_of_the_defect_or_described_below,_by_their_numbers_in_this_cell,_xyz_in_Å": "H 180: 0.00 0.00 0.00; O 145: 0.26 0.97 -0.19; O 164: -0.59 -1.48 -0.01; Ga 61: 0.10 -1.69 -1.72; In 17: 2.46 0.62 -0.36; O 156: 2.24 -0.99 0.88; In 9: -1.51 1.61 -1.38; In 5: -0.18 2.03 1.72; O 117: 1.69 -0.69 -1.98; O 135: -0.88 -0.42 -2.68; In 30: -2.72 -1.14 -0.05; Ga 70: 1.39 -0.99 2.52; O 169: -1.93 2.30 0.63; O 154: 1.34 0.93 2.61; O 170: -0.43 -1.33 2.79; Ga 41: -0.72 -2.86 1.55; O 149: -3.16 0.32 -1.55; In 24: 0.83 0.76 -3.45; O 165: -0.26 2.49 -2.88; O 176: 1.23 -3.14 1.97; O 85: 3.17 2.24 0.68; O 151: -2.62 -2.59 1.43; O 98: 0.68 3.78 1.03; O 91: -3.87 0.26 0.91", "nuclei": [{"nucleus": "²H of atom 180", "is": "a hydroxyl's H", "neighbours_(and_how_many_O_each_metal_has)": "nearest O at 1.019 and 1.59 Å; its O has In at 2.22 Å (5 O), In at 2.23 Å (5 O), In at 2.23 Å (6 O)", "C_Q_MHz": {"r²SCAN": 0.149, "LAK": 0.145, "HSE06": 0.15}, "η": {"r²SCAN": 0.02, "LAK": 0.02, "HSE06": 0.02}}, {"nucleus": "¹⁷O of atom 145", "is": "a hydroxyl's O", "neighbours_(and_how_many_O_each_metal_has)": "In at 2.22 Å (5 O), In at 2.23 Å (5 O), In at 2.23 Å (6 O); H at 1.019 Å", "from_the_defect_Å": 1.02, "in_the_perfect_film": "In at 2.09 Å (5 O), In at 2.10 Å (6 O), In at 2.16 Å (5 O)", "moved_from_there_Å": 0.58, "in_the_perfect_film_in_r²SCAN": {"C_Q_MHz": 4.68, "η": 0.84}, "C_Q_MHz": {"r²SCAN": -3.39, "LAK": -3.81, "HSE06": -3.3}, "η": {"r²SCAN": 0.79, "LAK": 0.66, "HSE06": 0.84}}, {"nucleus": "¹¹⁵In of atom 17", "is": "the most changed metal within 4 Å", "neighbours": "O at 2.05, 2.06, 2.08, 2.22 and 2.23 Å; nearest metal In at 3.29 Å", "from_the_defect_Å": 2.56, "in_the_perfect_film": "O at 2.06, 2.09, 2.11, 2.12 and 2.24 Å; nearest metal In at 3.32 Å", "moved_from_there_Å": 0.11, "in_the_perfect_film_in_r²SCAN": {"C_Q_MHz": 226, "η": 0.44}, "C_Q_MHz": {"r²SCAN": 200, "LAK": 196, "HSE06": 212}, "η": {"r²SCAN": 0.54, "LAK": 0.56, "HSE06": 0.55}}], "other_atoms_within_4_Å": {"columns": "the atom (and its neighbours), its distance from the defect in Å, C_Q in MHz in the perfect film in r²SCAN, the same here in r²SCAN, LAK and HSE06, and η here in r²SCAN", "rows": ["O 164 (InGa2) 1.59 5.02 3.10 2.92 3.26 0.61", "Ga 61 (4 O) 2.42 -11.9 11.3 11.3 11.8 0.86", "O 156 (In2Ga) 2.61 5.10 4.96 4.57 5.26 0.17", "In 9 (6 O) 2.61 -201 148 146 155 0.51", "In 5 (5 O) 2.66 -183 -204 -202 -218 0.68", "O 117 (In3Ga) 2.69 -2.95 -3.30 -3.25 -3.30 0.84", "O 135 (In3Ga) 2.85 2.62 2.79 2.65 2.92 0.33", "In 30 (5 O) 2.95 281 287 283 300 0.69", "Ga 70 (5 O) 3.04 -16.8 -15.1 -15.1 -15.6 0.53", "O 169 (In2Ga) 3.07 5.40 5.69 5.35 5.94 0.26", "O 154 (In2Ga) 3.08 5.97 6.07 5.71 6.29 0.21", "O 170 (Ga3) 3.12 5.21 5.03 4.66 5.27 0.53", "Ga 41 (6 O) 3.33 13.1 18.9 19.1 19.4 0.42", "O 149 (In4) 3.54 1.52 1.56 1.52 1.60 0.85", "In 24 (5 O) 3.63 -125 -166 -166 -175 0.39", "O 165 (In2Ga) 3.82 -4.07 3.75 3.47 3.98 0.67", "O 176 (InGa3) 3.90 3.49 3.40 3.23 3.56 0.40", "O 85 (In3) 3.95 6.52 6.83 6.38 7.09 0.14", "O 151 (In2Ga) 3.95 2.50 2.61 -2.44 2.69 0.95", "O 98 (In3) 3.98 5.68 5.94 5.54 6.19 0.50", "O 91 (In2Ga) 3.99 5.57 5.44 5.04 5.69 0.30"]}, "run_times": ["r²SCAN ground state, with core levels and field gradients, in VASP, 2 runs (180 to 181 atoms): 792 to 919 s each on 16 vCPUs (AMD EPYC, Intel Xeon).", "LAK ground state, with core levels and field gradients, in VASP (181 atoms): 604 s on 16 vCPUs (Intel Xeon).", "HSE06 ground state, with core levels and field gradients, in VASP (181 atoms): 4,436 s on 16 vCPUs (AMD EPYC)."]}